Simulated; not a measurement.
{"formula": "Rb4CdSb2", "space_group": "R-3m", "property": "refractive index and optical absorption", "method": {"name": "r²SCAN+rVV10 by independent particles, moved to HSE06's gap, without excitons, local fields, phonons or spin–orbit coupling", "program": "dft", "known_error": "In our tests on 54 crystals with direct gaps over 1.2 eV, it missed the refractive index measured below the gap by 3% on average, while Abbe numbers were about a quarter too high, and absorption near the edge was often only half the measured."}, "notes": ["If p, d or f levels of Sb form a band edge, spin–orbit coupling mixes them, which can brighten a weak or forbidden transition, though not one that parity forbids, and can shrink the spread between polarisations.", "The onsets share the error of HSE06's gap. In our tests on 150 semiconductors to which it gave 1 to 4 eV, HSE06 missed the measured gap by 0.3 eV on average, and was up to about 1 eV too narrow in ionic ones.", "The remaining notes are on the crystal's structure and ground state.", "Without spin–orbit coupling, a narrow gap in r²SCAN+rVV10 of a compound of Sb, Te, Hg or Tl can be too wide as well as too narrow."], "caution": "Some of these results are doubtful; see the notes after them.", "structure": {"cell": {"a": 6.248, "c": 30.25}, "sites": [["Rb", "6c", 0, 0, 0.2081], ["Rb", "6c", 0, 0, 0.3834], ["Cd", "3a", 0, 0, 0], ["Sb", "6c", 0, 0, 0.0877]], "relaxed_in": "r²SCAN+rVV10", "starting_structure": "a calculated one, made by putting other elements into a structure from the Materials Project or the Crystallography Open Database and relaxing it with the learned potential PET-OMat"}, "values": {"refractive_index_at_long_wavelengths": 2.35, "electronic_permittivity": 5.58, "refractive_index_at_589_nm": 3.03, "refractive_index_at_589_nm_by_polarisation": {"across c": 2.58, "along c": 3.94}, "birefringence_at_long_wavelengths": 0.601, "birefringence_at_589_nm": 1.362, "abbe_number": null, "onset_of_direct_absorption_at_1_per_μm_eV": 1.91, "onset_above_band_gap_eV": 0.6, "onset_of_direct_absorption_at_10_per_μm_eV": 2.37, "direct_absorption_at_589_nm_per_μm": 3.8, "efficiency_of_an_ideal_solar_cell_0.5_μm_thick_by_direct_absorption_percent": 17.0}, "ground_state": {"method": "r²SCAN+rVV10", "program": "dft", "energy_above_hull_meV_per_atom": 0, "magnetic_order": "none"}, "notes_on_the_results": {"notes": ["Every transition is moved up by 0.29 eV, which makes the least direct gap 1.40 eV, as in HSE06. The band gap in HSE06 is 1.31 eV, and without phonons nothing is absorbed between the two.", "The transition across r²SCAN+rVV10's least direct gap, at Γ, is forbidden or nearly so: its Kane energy 2|p|²/m is under 0.01 eV. The first transition at that point whose mean Kane energy is 1 eV or more lies 0.51 eV higher.", "Direct absorption that is under 1 per μm, but can still matter in a thick piece, begins at the least direct gap of 1.40 eV.", "Some polarisation reaches 1 per μm at 1.90 eV, and at 2.18 eV all of them do, a spread of 0.28 eV. By axis, it is first reached at 1.90 eV across c and 2.18 eV along c.", "Up to 8 eV, the mean ε₂, smoothed by 0.1 eV, has peaks of 9.9 at 2.6 eV, 6.5 at 4.0 eV, 5.2 at 5.0 eV and 2.0 at 7.0 eV.", "Light of 589 nm lies above the direct gap, so the index there is the real part of a complex one, which we haven't tested and which can change fast with the wavelength. The mean index rises by 0.4104 from 656 to 486 nm, for an Abbe number of 5.0, which doesn't count, since the crystal absorbs at or near those wavelengths.", "The mean indices, the absorption, its onsets and the efficiency are from n and k averaged over the three principal polarisations, whose permittivities are the eigenvalues of the complex tensor. The electronic permittivity is the mean of those eigenvalues in the static limit, and so needn't be the mean index squared. At 589 nm the three polarisations have indices of 2.58, 2.58 and 3.94, and coefficients 4πk/λ of 5.4, 5.4 and 0.64 per μm. Where the polarisations differ much, a real film or powder can be far from their mean, depending on its grains' size and orientation.", "Sunlight (AM1.5G) offers 35.6 mA/cm² above the band gap of 1.31 eV, of which a film 500 nm thick on a mirror, with no reflection at its front, absorbs 18.5 by direct transitions. With only the radiative loss of a perfect absorber with that gap, a film's efficiency would be 17.0%.", "Spin–orbit coupling, which is left out, narrows the least direct gap by 0.18 eV, and may move the onsets by as much. The absorption at 589 nm could then be much stronger."]}, "run_times": {"this_property": ["HSE06 single point with band energies (7 atoms, 49 k-points, bands at 3 k-points): 18 s on 16 vCPUs (AMD EPYC).", "r²SCAN+rVV10 single point with independent-particle optics (7 atoms, 49 k-points, 99 bands, k·p interpolation between the k-points): 49 s on 4 vCPUs (Intel Xeon).", "r²SCAN+rVV10 single point with independent-particle optics (7 atoms, 49 k-points, 1 k-point for the optics, 15 empty bands): 46 s on 4 vCPUs (Intel Xeon).", "Together these used 11 vCPU-minutes."]}}